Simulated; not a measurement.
{"formula": "La12Co6Au", "space_group": "Im-3", "property": "magnetic ground state among collinear orders", "method": {"name": "r²SCAN", "program": "dft", "known_error": "On metals of V to Ni other than oxides and halides in our tests, it told rightly whether a magnet has a net moment or is an antiferromagnet in 82 of 96, made strong magnets' net moments 14% too large on average, and gave moments to 13 of 22 that have no magnetic order. Its competing phases and elements may have used any of our builds. Put on one zero, their energies agreed within 0.13 meV per atom in nine of ten, but about one magnetic run in fifty ended in another state."}, "notes": ["The moments are spins alone, and a site's is that within a sphere whose radius is about 0.4 of its atom's shortest bond.", "The values with spin–orbit coupling rest on a further run, with no atom moved and the spins started along c. All the others leave it out.", "Moments that are too large can reverse the polarisation's sign, as they do in iron.", "r²SCAN puts the magnetic metals Cr, Fe and Co too low in energy beside many of their compounds, so one that has been made can seem unstable, most of all where that element is among its competing phases.", "In our tests r²SCAN made most magnetic metals' net moments too large, a few by over half. A weak moment can be several times too large, and even a large one may not be real."], "caution": "Some of these results are doubtful; see the notes after them.", "values": {"magnetic_order": "ferrimagnetic", "kind_of_order_is_decided_in_this_method": false, "net_moment_μB_per_formula_unit": 0.76, "magnetisation_T": 0.017, "site_moments_μB": {"La": [0.0, -0.07], "Co": [0.9, 0.86, -0.95]}, "spin_polarisation_at_fermi_level_percent": -3, "with_spin_orbit": {"sizes_of_spin_moments_μB": {"Co": 0.9}, "net_spin_moment_μB_per_formula_unit": 1.0}, "without_it_on_the_same_k_points": {"sizes_of_spin_moments_μB": {"Co": 0.91}, "net_spin_moment_μB_per_formula_unit": 1.09}, "list_of_orders": [{"order": "the ground state's order (spins opposed in 2/3 of the Co–Co pairs at 4.07 Å and 2/3 at 6.49 Å)", "energy_meV_per_magnetic_atom": -18.3}, {"order": "spins opposed in 1/3 of the Co–Co pairs at 4.07 Å and 2/3 at 6.49 Å", "energy_meV_per_magnetic_atom": -13.5}, {"order": "spins opposed in all of the Co–Co pairs at 4.07 Å and half at 6.49 Å (0.9 μB on only 2/3 of the Co)", "energy_meV_per_magnetic_atom": -6.9}, {"order": "spins opposed in all of the Co–Co pairs at 4.07 Å and all at 6.49 Å (0.9 μB on only 2/3 of the Co)", "energy_meV_per_magnetic_atom": -6.2}, {"order": "parallel spins", "energy_meV_per_magnetic_atom": 0}]}, "structure": {"cell": {"a": 10.1}, "sites": [["La", "24g", 0, 0.1913, 0.3077], ["Co", "12e", 0.1128, 0, 0.5], ["Au", "2a", 0, 0, 0]], "relaxed_in": "r²SCAN", "starting_structure": "a calculated one from the Alexandria database"}, "ground_state": {"method": "r²SCAN", "program": "dft", "energy_above_hull_meV_per_atom": 80}, "notes_on_the_results": {"notes": ["By their coarse meshes of k-points, the list's energies can be several meV off.", "The polarisation is averaged over about 0.1 eV, and is negative since it favours the minority spin.", "The magnetic order is undecided, since the lowest states are too close to rank with confidence. One of them has opposed spins and no net moment, and the values are for another. Spins are parallel out to 2.28 Å, and opposed in 2/3 of the Co–Co pairs at 4.07 Å.", "This is the lowest state found from 11 collinear starts. The list's distances and energies, per Co, are from rougher runs with fewer k-points, on the structure relaxed from parallel spins. With the full k-points, and relaxed only where that promised a gain, this state lies 18.2 meV per Co below parallel spins. Relaxing this order promised next to no gain, so its structure is the one to which the parallel start relaxed. The list leaves out further states, from −2.6 up.", "By our own fit to the orders' energies, the couplings compete. So a non-collinear order, which this search leaves out, is likely to be lower."]}}